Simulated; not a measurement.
{"formula": "TlInBr3", "space_group": "P2_1/c", "property": "relaxed structure and formation energy", "method": {"name": "r²SCAN+rVV10", "program": "our DFT code"}, "notes": ["DFT took every step of the relaxation. No distortion of lower symmetry was looked for, except any that an order of spins or orbitals brings, so the crystal may be unstable against one.", "The values with spin–orbit coupling rest on a further run, with no atom moved. All the others leave it out. In our tests on six compounds, our DFT code and VASP differed by 0.01 eV per atom on average in the coupling's effect on the formation energy.", "The hull is built from a list of measured and predicted phases of these elements, in the same method. Most of those were relaxed by a learned potential and then loosely by DFT, which in a few left the potential's cell as it was.", "Without spin–orbit coupling, which lowers free atoms of Tl, Pb, Bi and Po, the cohesive energy is too high.", "A label such as Br1 counts that element's sites, in the structure's order.", "The formation energy is relative to hcp Tl, fcc In and solid Br₂.", "Without spin–orbit coupling, the gap in r²SCAN+rVV10 of a halide of Tl or Pb is typically about 10% too narrow."], "caution": "Some of these results are doubtful; see the notes after them.", "structure": {"cell": {"a": 7.441, "b": 9.045, "c": 12.039, "beta": 120.63}, "sites": [["Tl", "4e", 0.2951, 0.1337, 0.2513], ["In", "4e", 0.3439, 0.5982, 0.432], ["Br", "4e", 0.07, 0.0059, 0.7108], ["Br", "4e", 0.1478, 0.6891, 0.5422], ["Br", "4e", 0.5335, 0.6668, 0.9171]], "relaxed_in": "r²SCAN+rVV10", "before_relaxation": {"source": "a calculated one from the Alexandria database", "space_group": "P2_1/c", "cell": {"a": 8.39, "b": 7.692, "c": 14.882, "beta": 113.61}, "sites": [["Tl", "4e", 0.2016, 0.0883, 0.1769], ["In", "4e", 0.3677, 0.6048, 0.4354], ["Br", "4e", 0.1373, 0.0418, 0.7781], ["Br", "4e", 0.1618, 0.7387, 0.5098], ["Br", "4e", 0.4909, 0.6459, 0.8633]]}}, "values": {"formation_energy_eV_per_atom": -0.91, "energy_above_hull_meV_per_atom": 46, "cohesive_energy_eV_per_atom": 2.8, "band_gap_eV": 3.07, "gap_is_direct": false, "least_direct_gap_eV": 3.11, "density_g_per_cm3": 5.32, "volume_Å3_per_atom": 34.86, "magnetic_order": "none", "formation_energy_with_spin_orbit_eV_per_atom": -0.873, "band_gap_with_spin_orbit_eV": 2.97, "least_direct_gap_with_spin_orbit_eV": 3.01, "dimensions_of_bonding": 3, "is_polar": false, "nearest_neighbours_Å": {"In–Br": 2.56, "Tl–Br": 3.23}, "neighbours": {"Tl": "7 Br at 3.23 to 3.64 Å [1 more Br at 3.93 Å]", "In": "3 Br (1 at 2.56, 1 at 2.57 and 1 at 2.61 Å) and 1 In at 2.71 Å [InBr₃, with angles of 104, 107 and 114°]", "Br1": "1 In at 2.57 Å and 2 Tl at 3.23 and 3.58 Å", "Br2": "1 In at 2.56 Å and 2 Tl at 3.43 and 3.64 Å", "Br3": "1 In at 2.61 Å and 3 Tl (1 at 3.30, 1 at 3.41 and 1 at 3.53 Å)"}, "lowest_mixture_of_other_formulas": [{"formula": "Tl3InBr6", "space_group": "P4_2/m", "share_of_atoms": 0.667, "formation_energy_eV_per_atom": -0.996, "structure_is_by_analogy": true}, {"formula": "In7Br9", "space_group": "Pa-3", "share_of_atoms": 0.267, "formation_energy_eV_per_atom": -0.812, "structure_is_from": "the Materials Project"}, {"formula": "InBr3", "space_group": "C2/m", "share_of_atoms": 0.067, "formation_energy_eV_per_atom": -1.007, "structure_is_from": "the Materials Project"}], "energy_above_that_mixture_meV_per_atom": 37, "lower_form_from_a_second_start": {"space_group": "P2_1/c", "cell": {"a": 8.114, "b": 5.239, "c": 16.968, "beta": 112.25}, "sites": [["Tl", "4e", 0.1801, -0.1523, 0.1583], ["In", "4e", 0.3784, 0.5965, 0.425], ["Br", "4e", 0.1791, 0.1525, 0.7921], ["Br", "4e", 0.12, 0.8322, 0.4479], ["Br", "4e", 0.5434, 0.6415, 0.8477]]}}, "notes_on_the_results": {"notes": ["The crystal's relaxation moved far from the starting structure.", "Through its 7 Br, Tl shares edges with 2 Tl and 1 In, and corners with 6 Tl and 5 In. Through its 3 Br, In shares an edge with 1 Tl, and corners with 5 Tl.", "Started from a learned potential's guess instead, DFT relaxes the crystal into another form, with space group P2_1/c and 33.38 Å³ per atom, which is 25 meV per atom lower.", "Neighbours in that form: Tl has 9 Br at 3.33 to 3.63 Å. In has 3 Br (1 at 2.58 and 2 at 2.59 Å) and 1 In at 2.75 Å [InBr₃, with angles of 96 and 115°]. Br1 has 1 In at 2.58 Å and 3 Tl (1 at 3.33 and 2 at 3.47 Å). Br2 has 1 In at 2.59 Å and 3 Tl (1 at 3.51, 1 at 3.54 and 1 at 3.63 Å). Br3 has 1 In at 2.59 Å and 3 Tl (1 at 3.43, 1 at 3.44 and 1 at 3.52 Å).", "The other values and the later notes are of the crystal, and not of that form.", "The crystal lies 46 meV per atom above another structure of this formula, one built by analogy with a form of KInBr₃, in space group P-3. That structure has a formation energy of −0.956 eV per atom and 33.6 Å³ per atom, and is listed with 20 atoms in its primitive cell. On its own mesh of k-points, that structure's gap is 2.8 eV in r²SCAN+rVV10.", "No moments survive from a start with parallel spins.", "The band gap is indirect, from a point near k = (0, 0.33, 0) to the zone-boundary point k = (0.5, 0.5, 0). The least direct gap lies at a point near k = (0.25, 0.33, 0.08). Here k is in the reciprocal axes of the conventional cell."], "on_the_method": {"known_error": "On compounds with a large volume per atom in our tests, it missed measured formation enthalpies by 0.06 eV per atom and volumes by 1.7% on average. Its competing phases and elements may have used any of our builds. Put on one zero, their energies agreed within 0.13 meV per atom in nine of ten, but about one magnetic run in fifty ended in another state."}}, "run_times": {"relaxation_and_ground_state": ["The learned potential PET-MAD, first guess at the structure, which DFT may not use (20 atoms): 15 s on 4 vCPUs (Intel Xeon).", "Our DFT code, r²SCAN+rVV10 single point, 2 runs (20 atoms, 12 k-points, spin-polarised): 11 to 13 s each on 16 vCPUs (Intel Xeon).", "Our DFT code, r²SCAN+rVV10 single point (20 atoms, 12 k-points): 14 s on 4 vCPUs (Intel Xeon 6975P-C).", "Our DFT code, r²SCAN+rVV10 relaxation, 6 runs (20 atoms): from 18 s (12 k-points, 6 steps) to 2.0 min (12 k-points, 15 steps) on 4 vCPUs, summing to 5.5 min.", "Our DFT code, r²SCAN+rVV10 relaxation (20 atoms, 18 k-points, 6 steps): 18 s on 16 vCPUs (Intel Xeon).", "Our DFT code, r²SCAN+rVV10 single point with band energies, 2 runs (20 atoms, 18 k-points): 48 s (bands at 61 k-points) and 60 s (bands at 31 k-points) on 4 vCPUs (Intel Xeon).", "Our DFT code, r²SCAN+rVV10+SOC single point with band energies (20 atoms, 12 k-points, bands at 14 k-points): 3 s on one H100 GPU.", "Together these used 42 vCPU-minutes and 3 s of an H100."]}}